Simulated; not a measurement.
{"formula": "Fe3Ni", "space_group": "P4/mmm", "property": "magnetocrystalline anisotropy and orbital moments", "method": {"name": "r²SCAN with spin–orbit coupling, in the projected form, by second variation, summed by tetrahedra, without the spins' canting", "program": "dft", "known_error": "On 20 ferromagnetic metals in our tests, given their measured structures and orders, it had the measured easy direction for 16 and the anisotropy constant within a factor of two for 10, but another order can reverse its sign. r²SCAN has no unique form for spins that can tilt. On 60 random magnets with small cells, in the DFT code but with smearing, older PAW data and coarser k-meshes, the spin–orbit part in its multicollinear form, which we trust less, differed from the projected form's by a median of 21%, and had the other sign for 6."}, "notes": ["These values belong to the calculated collinear order, which may well not be the real one, and another order would have others.", "The anisotropy is for 0 K, and includes the dipolar energy. We haven't tested the orbital moments against measurements.", "An element's sites are numbered as they come in the structure.", "The remaining notes are on the crystal's structure and ground state.", "r²SCAN puts the magnetic metals Cr, Fe and Co too low in energy beside many of their compounds, so one that has been made can seem unstable, most of all where that element is among its competing phases.", "r²SCAN can give a metal moments that are too large, or that the real one lacks, and can choose the wrong order."], "values": {"anisotropy_constant_MJ_per_m3": -0.46, "anisotropy_energy_meV_per_magnetic_atom": -0.033, "easy_plane_at_right_angles_to": "c", "direction_is_clear_of_the_k_point_error": true, "field_that_turns_it_out_of_the_plane_T": 0.49, "spin_magnetisation_T": 2.35, "orbital_moments_μB": {"spins along c": {"Fe1": 0.042, "Fe2": 0.052, "Ni": 0.068}, "spins along a": {"Fe1": 0.046, "Fe2": 0.054, "Ni": 0.063}}}, "structure": {"cell": {"a": 3.989, "c": 2.911}, "sites": [["Fe", "1a", 0, 0, 0], ["Fe", "2e", 0, 0.5, 0.5], ["Ni", "1c", 0.5, 0.5, 0]], "relaxed_in": "r²SCAN", "starting_structure": "a guess, made by putting other elements into another crystal's structure, and relaxing or resizing it with learned potentials"}, "ground_state": {"method": "r²SCAN", "program": "dft", "energy_above_hull_meV_per_atom": 25, "magnetic_order": "ferromagnetic"}, "notes_on_the_results": {"notes": ["Spin–orbit coupling is added to the collinear state by second variation. In r²SCAN the spin moments within atomic spheres are Fe1 2.69, Fe2 3.04, Ni 1.01 μB. The magnetic atoms are taken to be those of Fe1, Fe2 and Ni.", "The spins lie in the plane at right angles to c. Along c they cost 0.0330 meV per magnetic atom more, so K = −0.46 MJ/m³, to within about 0.02 from the k-points and how they are summed.", "In meV per magnetic atom, the energy along a less that along c is made of −0.0335 from spin–orbit coupling in second variation with smearing, −0.0018 from removing the smearing and +0.0023 from the dipolar fields between the atoms (without a sample's shape). Half the change in each element's spin–orbit energy is Fe −0.0340, Ni +0.0001. That splits what two elements cause together equally between them, and would add up to the first part if second order were exact.", "Orbital moments are means over a site's atoms, projected on orthogonalised (Löwdin) atomic orbitals, in second variation, and positive where parallel to the atom's spin.", "As a magnet it has no easy axis, and so no magnetic hardness.", "The dipolar part is summed over the spin density of the run without spin–orbit coupling. It leaves out each atom's field on itself, taking an atom to be all the points that lie nearest to it. With touching spheres as the atoms, it would be +0.0021 meV per magnetic atom, in place of +0.0023.", "In its projected form, r²SCAN sees the spin density only along the direction that is being tested, so a tilt of the spins away from that direction has no exchange field. Symmetry lets the spins cant when they lie along some of these directions. The projected form leaves out the energy of that canting, which can exceed the whole anisotropy, and reverse its sign.", "The finest k-mesh has 8,192 points. The directions' energies are summed on it by tetrahedra, which have no smearing but converge more slowly with the k-mesh. The density, the spin and orbital moments and the elements' shares have a Gaussian smearing of 0.1 eV. The PAW data and the cutoff, of 561 eV, are the defaults of the DFT code."]}, "run_times": {"this_property": ["r²SCAN single point (4 atoms, 1,024 k-points, spin-polarised): 24 s on 4 vCPUs (Intel Xeon).", "NumPy and SciPy, dipolar sum over the spin density: 3 s on 4 vCPUs (Intel Xeon).", "r²SCAN single point with force-theorem magnetic anisotropy, continued from the converged state (4 atoms, 1,024 k-points, 8,192-point k-mesh for the non-self-consistent bands, spin-polarised): 3.3 min on 4 vCPUs (Intel Xeon).", "Together these used 15 vCPU-minutes."]}}